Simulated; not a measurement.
{"formula": "GeSb2Se4", "space_group": "R-3m", "property": "surface energy and band edges", "of": {"face": "(0 0 0 1)", "termination": "Se, with Sb at 1.55 Å beneath it as cut"}, "method": {"name": "r²SCAN+rVV10 on a slab, with HSE06 for the band edges that are marked so", "program": "dft", "known_error": "In our tests on ten faces, ionisation energies were on average 0.4 eV off in HSE06 and 0.8 in r²SCAN, and up to 1.1 and 1.7 too low (MgO), and seven faces' affinities 0.3 and 0.4 eV off on average, and up to 0.9 and 1.2; the surface energy is untested."}, "notes": ["Layers, chains or molecules can stay where the learned potential left them, with forces under the limit, so the outer atoms' moves are unsure.", "The cut breaks no bond between nearest neighbours.", "The slab is bare and stoichiometric. A learned potential (PET-OMat) chose its cut and starting positions, from which r²SCAN+rVV10 relaxed it, with its middle held. A reconstruction may have been missed.", "The values leave out spin–orbit coupling."], "caution": "The crystal's structure or ground state is in some doubt; see the notes after the results.", "values": {"surface_energy_J_per_m2": 0.16, "cleavage_energy_meV_per_A2": 19.9, "ionisation_energy_eV": 4.99, "electron_affinity_eV": 4.73, "ionisation_energy_hse06_eV": 5.06, "electron_affinity_hse06_eV": 4.65, "gap_at_face_eV": 0.26, "tensile_surface_stress_averaged_over_directions_N_per_m": 0.1, "outer_atoms_move_out_from_slab_middle_A": {"Se": -0.01}}, "structure": {"cell": {"a": 4.009, "c": 38.682}, "sites": [["Ge", "3a", 0, 0, 0], ["Sb", "6c", 0, 0, 0.4236], ["Se", "6c", 0, 0, 0.1302], ["Se", "6c", 0, 0, 0.2923]], "relaxed_in": "r²SCAN+rVV10", "starting_structure": "a calculated one from the Open Quantum Materials Database", "slab": {"atoms": 14, "thickness_A": 25.8, "surface_cell": {"a": 4.01, "b": 4.01, "gamma": 120.0}}}, "ground_state": {"method": "r²SCAN+rVV10", "program": "dft", "energy_above_hull_meV_per_atom": 30, "magnetic_order": "none"}, "notes_on_the_results": {"notes": ["The remaining notes are on the crystal's structure and ground state.", "In r²SCAN+rVV10, a gap as narrow as this crystal's is often half the real one, or less."]}, "run_times": {"this_property": ["The learned potential PET-OMat, first guess at the structure, which DFT may not use (7 atoms): 10 s on 4 vCPUs (AMD EPYC).", "The learned potential PET-OMat, screening and relaxations of candidate slabs, 2 runs (at most 128 atoms): 46 s (1 face) and 4.0 min (15 faces) on 16 vCPUs (AMD EPYC).", "r²SCAN+rVV10 relaxation in a fixed cell (7 atoms, 36 k-points, cell with vacuum, 4 steps): 11 s on 4 vCPUs (AMD EPYC).", "r²SCAN+rVV10 relaxation in a fixed cell, 3 runs (cell with vacuum): from 10 s (14 atoms, 36 k-points, 4 steps) to 78 s (49 atoms, 12 k-points, 8 steps) on 16 vCPUs (AMD EPYC), summing to 2.4 min.", "r²SCAN+rVV10 single point, 6 runs: from 6 s (7 atoms, 16 k-points, cell with vacuum) to 39 s (35 atoms, 4 k-points, cell with vacuum) on 4 vCPUs (AMD EPYC), summing to 89 s.", "r²SCAN+rVV10 single point, 2 runs (14 k-points, cell with vacuum): 30 s (35 atoms) and 55 s (49 atoms) on 16 vCPUs (AMD EPYC).", "r²SCAN+rVV10 single point with band energies, 2 runs (cell with vacuum): 8 s (14 atoms, 49 k-points, bands at 16 k-points) and 86 s (49 atoms, 14 k-points, bands at 21 k-points) on 16 vCPUs (AMD EPYC).", "r²SCAN+rVV10 single point with band energies, 2 runs (7 atoms, bands at 1 k-point): 7 s (100 k-points) and 7 s (98 k-points) on 4 vCPUs (AMD EPYC).", "HSE06 single point with band energies, 2 runs (7 atoms, 100 k-points): 23 s (bands at 3 k-points) and 30 s (bands at 5 k-points) on 16 vCPUs (AMD EPYC).", "HSE06 single point, 2 runs (cell with vacuum): 12 s (7 atoms, 16 k-points) and 1.7 min (35 atoms, 4 k-points) on 16 vCPUs (AMD EPYC).", "Together these used 3.6 vCPU-hours.", "These runs were for 2 cuts of its faces together."]}}